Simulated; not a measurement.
{"formula": "YSi", "space_group": "Cmcm", "property": "electric field gradients and quadrupole couplings", "method": {"name": "r²SCAN", "program": "dft", "known_error": "In our tests on 74 crystals, 83 quadrupole couplings of various elements lay typically 10% from the measured ones, and within 25% four times in five, though small ones can be far off."}, "notes": ["The gradients are for atoms at rest. Vzz is the tensor's principal value of largest size. A site's number counts its element's sites in the structure's order.", "The remaining notes are on the crystal's structure and ground state.", "A crystal with this formula and space group has been made, but this one began from another, predicted structure, and needn't have the same arrangement of atoms."], "caution": "Some of these results are doubtful; see the notes after them.", "values": {"sites": {"Y1": {"Vzz_1e21_V_per_m2": 2.99, "asymmetry": 0.41}, "Y2": {"Vzz_1e21_V_per_m2": -2.14, "asymmetry": 0.58}, "Si": {"Vzz_1e21_V_per_m2": -3.2, "asymmetry": 0.68, "Vzz_axis": "along a"}}}, "structure": {"cell": {"a": 4.307, "b": 12.82, "c": 6.32}, "sites": [["Y", "4c", 0, 0.0497, 0.25], ["Y", "4c", 0, 0.7764, 0.25], ["Si", "8f", 0, 0.4038, 0.0558]], "relaxed_in": "r²SCAN", "starting_structure": "a guess, made by putting other elements into another crystal's structure, and relaxing or resizing it with learned potentials"}, "ground_state": {"method": "r²SCAN", "program": "dft", "energy_above_hull_meV_per_atom": 29, "magnetic_order": "none"}, "notes_on_the_results": {"notes": ["By Löwdin's projections, Si's p orbital along the axis of Vzz holds 1.15 electrons, and the two across it 0.96 each on average. These counts move charge from anions to cations, so they compare only between sites with like neighbours, and to about 0.03 electron. In our tests an imbalance of under 0.2 electron followed the gradient poorly.", "At Y1 and Y2, a coarser mesh of k-points may change the gradient by up to a quarter, or by 0.04 × 10²¹ V/m² where it is small.", "The remaining notes are on the crystal's structure and ground state.", "The crystal lies 29 meV per atom above another structure of this formula, one from the Materials Project in space group Cmcm too but with its atoms arranged differently."]}, "run_times": {"this_property": ["r²SCAN single point with electric field gradients, 2 runs (8 atoms): 8 s (1,050 k-points) and 12 s (2,240 k-points) on 16 vCPUs (AMD EPYC).", "r²SCAN single point (8 atoms, 480 k-points): 11 s on 4 vCPUs (AMD EPYC).", "Together these used 6.1 vCPU-minutes."]}}